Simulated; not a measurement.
{"formula": "Sb4Se3S3", "space_group": "P2_1/m", "property": "core-level shift in X-ray photoemission", "of": {"line": "S 2p", "reference": "2H-TaS₂, in space group 194"}, "method": {"name": "r²SCAN without spin–orbit coupling, with a core electron taken out of one atom in a supercell of 60 atoms, and the valence electrons relaxed (ΔSCF). Our own script subtracts the reference crystal's result", "program": "VASP 6.6.1, with our DFT code and pydefect 0.10.1 for a charged supercell's images", "known_error": "In our tests on 31 lines of mostly covalent crystals with a gap and no oxygen or halogen, it missed the measured shifts by 0.3 eV on average, usually too high, and by about 0.9 in diamond, AlN and ZnS, while in ionic oxides most shifts were about 1 eV too high."}, "notes": ["The hole leaves the supercell charged. The screening part includes a correction of +0.14 eV for its periodic images, with the electrons' permittivity of 8.6 to 14.6 that our DFT code gives in r²SCAN.", "Counted from the valence band's top, as the known error's measurements of such crystals are too, a shift tells as much of that top as of the atom's charge. Counted from the Fermi level, as most spectra are, the line would lie higher by up to that top's real distance from the conduction band. The top is r²SCAN's, whose error differs between kinds of state, so a small shift between two crystals with unlike tops may be the functional's.", "The sites of S are numbered as the structure lists them, and a value without a site is the mean over its atoms.", "A positive shift is a higher binding energy than the reference's. The initial-state part is from the level's depth in the ground state, and the screening part is positive where the hole is screened less well than in the reference. Satellites, vibrations and surfaces are left out.", "The level's depth is from the crystal's own cell, and the screening part from two runs of the supercell with the same settings, with the hole and without. There the hole's atom is a species of its own, and the others may have softer PAW files.", "The reference was calculated at its measured structure.", "The remaining notes are on the crystal's structure and ground state.", "Without spin–orbit coupling, a narrow gap in r²SCAN+rVV10 of a compound of Sb, Te, Hg or Tl can be too wide as well as too narrow."], "values": {"binding_energy_from_the_valence_band_top_eV": 160.78, "binding_energy_shift_eV": -0.03, "initial_state_part_eV": 0.0, "screening_part_eV": -0.03, "binding_energy_from_the_valence_band_top_by_site_eV": {"S1": 160.78, "S2": 160.79, "S3": 160.78}, "binding_energy_shift_by_site_eV": {"S1": -0.03, "S2": -0.02, "S3": -0.03}, "initial_state_part_by_site_eV": {"S1": 0.0, "S2": 0.0, "S3": 0.0}, "screening_part_by_site_eV": {"S1": -0.02, "S2": -0.03, "S3": -0.03}, "counted_from": "the valence band's top", "reference_counted_from": "the Fermi level"}, "structure": {"cell": {"a": 11.366, "b": 3.913, "c": 11.876, "beta": 91}, "sites": [["Sb", "2e", 0.0246, 0.25, 0.3555], ["Sb", "2e", 0.4655, 0.25, 0.858], ["Sb", "2e", 0.6762, 0.25, 0.5312], ["Sb", "2e", 0.8296, 0.25, 0.0269], ["Se", "2e", 0.443, 0.25, 0.3698], ["Se", "2e", 0.697, 0.25, 0.2094], ["Se", "2e", 0.817, 0.25, 0.7128], ["S", "2e", 0.0586, 0.25, 0.8836], ["S", "2e", 0.1237, 0.25, 0.5415], ["S", "2e", 0.3784, 0.25, 0.0462]], "relaxed_in": "r²SCAN+rVV10", "starting_structure": "an ordered model of a disordered alloy, made by putting other elements into a structure from the Materials Project or the Crystallography Open Database and relaxing it with the learned potential PET-OMat"}, "ground_state": {"method": "r²SCAN+rVV10", "program": "our DFT code", "energy_above_hull_meV_per_atom": 1, "magnetic_order": "none"}, "run_times": {"this_property": ["Our DFT code, r²SCAN DFPT permittivity and Born charges with their ground state (20 atoms, 48 k-points, further k-points of its own for the field's response): 2.5 min on 16 vCPUs (AMD EPYC).", "pydefect, image-charge correction: 2 s on 4 vCPUs (Intel Xeon).", "Its runs, timed or not, include those on its reference."]}}